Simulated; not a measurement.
{"formula": "Sc4Pd3Au", "space_group": "R-3m", "property": "relaxed structure and formation energy", "method": {"name": "r²SCAN", "program": "dft", "known_error": "On alloys and other crystals with few anions or none in our tests, it missed measured formation enthalpies by 0.05 eV per atom and volumes by 1.5% on average. Its competing phases and elements may have used any of our builds. Put on one zero, their energies agreed within 0.13 meV per atom in nine of ten, but about one magnetic run in fifty ended in another state."}, "notes": ["A learned potential took the relaxation's first steps, and DFT finished it. No distortion of lower symmetry was looked for, except any that an order of spins or orbitals brings, so the crystal may be unstable against one.", "The values with spin–orbit coupling rest on a further run, with no atom moved. All the others leave it out.", "The hull is built from a list of measured and predicted phases of these elements, in the same method. Most of those were relaxed by a learned potential and then loosely by DFT, which in a few left the potential's cell as it was.", "In our tests the cohesive energies of 22 transition metals missed by 0.4 eV per atom on average, and a compound carries its elements' errors in proportion.", "The states at the Fermi level are averaged over about 0.1 eV.", "A label such as Sc1 counts that element's sites, in the structure's order.", "The formation energy is relative to hcp Sc (ferromagnetic in r²SCAN, unlike the real metal; the moments lower that metal by about 40 meV per Sc atom), fcc Pd (ferromagnetic in r²SCAN, unlike the real metal; the moments lower that metal by about 10 meV per Pd atom) and fcc Au.", "Our list of phases has no other structure of this formula, so none was compared."], "structure": {"cell": {"a": 4.691, "c": 23.013}, "sites": [["Sc", "6c", 0, 0, 0.1233], ["Sc", "6c", 0, 0, 0.3737], ["Pd", "3a", 0, 0, 0], ["Pd", "6c", 0, 0, 0.252], ["Au", "3b", 0, 0, 0.5]], "relaxed_in": "r²SCAN", "before_relaxation": {"source": "a calculated one from the Alexandria database", "space_group": "R-3m", "cell": {"a": 4.716, "c": 23.131}, "sites": [["Sc", "6c", 0, 0, 0.1232], ["Sc", "6c", 0, 0, 0.3736], ["Pd", "3a", 0, 0, 0], ["Pd", "6c", 0, 0, 0.2517], ["Au", "3b", 0, 0, 0.5]]}}, "values": {"formation_energy_eV_per_atom": -0.891, "energy_above_hull_meV_per_atom": 5, "cohesive_energy_eV_per_atom": 4.87, "band_gap_eV": 0.0, "states_at_fermi_level_per_eV_per_atom": 0.62, "unenhanced_sommerfeld_coefficient_mJ_per_K2_per_mol_of_atoms": 1.45, "density_g_per_cm3": 7.91, "volume_Å3_per_atom": 18.28, "magnetic_order": "none", "formation_energy_with_spin_orbit_eV_per_atom": -0.897, "band_gap_with_spin_orbit_eV": 0.0, "states_at_fermi_level_with_spin_orbit_per_eV_per_atom": 0.59, "dimensions_of_bonding": 3, "is_polar": false, "nearest_neighbours_Å": {"Sc–Pd": 2.8, "Sc–Au": 2.89}, "neighbours": {"Sc1": "5 Pd (1 at 2.84, 3 at 2.88 and 1 at 2.96 Å), 3 Au at 2.89 Å and 6 Sc (3 at 3.31 and 3 at 3.36 Å)", "Sc2": "7 Pd (1 at 2.80, 3 at 2.86 and 3 at 2.87 Å), 1 Au at 2.91 Å and 6 Sc (3 at 3.28 and 3 at 3.31 Å)", "Pd1": "8 Sc (2 at 2.84 and 6 at 2.86 Å) and 6 Pd at 3.29 Å", "Pd2": "8 Sc at 2.80 to 2.96 Å, 3 Pd at 3.29 Å and 3 Au at 3.35 Å", "Au": "8 Sc (6 at 2.89 and 2 at 2.91 Å) and 6 Pd at 3.35 Å"}, "lowest_mixture_of_other_formulas": [{"formula": "ScPd", "space_group": "Pm-3m", "share_of_atoms": 0.75, "formation_energy_eV_per_atom": -0.908, "structure_is_from": "the Materials Project"}, {"formula": "ScAu", "space_group": "Cmcm", "share_of_atoms": 0.25, "formation_energy_eV_per_atom": -0.86, "structure_is_by_analogy": true}], "energy_above_that_mixture_meV_per_atom": 5}, "notes_on_the_results": {"notes": ["The ScAu in the mixture lies 5 meV per atom below a measured form, which is in space group Pm-3m (COD 1510291).", "The relaxed crystal is itself among the listed phases, one from Alexandria.", "No lower state came from starting with parallel or opposed spins."]}, "run_times": {"relaxation_and_ground_state": ["The learned potential PET-MAD, first guess at the structure, which DFT may not use (8 atoms): 13 s on 4 vCPUs (AMD EPYC).", "r²SCAN single point, 11 runs: from 8 s (8 atoms, 256 k-points, spin-polarised, light settings) to 24 s (16 atoms, 128 k-points, spin-polarised, light settings) on 4 vCPUs (AMD EPYC), summing to 2.9 min.", "r²SCAN relaxation (8 atoms, 256 k-points, 4 steps): 23 s on 4 vCPUs (AMD EPYC).", "r²SCAN single point with band energies (8 atoms, 338 k-points, bands at 154 k-points): 18 s on 4 vCPUs (AMD EPYC).", "r²SCAN single point with density of states (8 atoms, 108 k-points, 864-point k-mesh for the density of states): 11 s on 4 vCPUs (AMD EPYC).", "r²SCAN+SOC single point with density of states (8 atoms, 108 k-points, 864-point k-mesh for the density of states): 16 s on 16 vCPUs (AMD EPYC).", "Together these used 20 vCPU-minutes."]}}